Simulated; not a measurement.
{"series": "Added F atoms in amorphous In–Ga–Zn oxide (In:Ga:Zn = 3:1:1)", "what_changes": "the site", "about": "These values are gathered from the members' own records, and the series may have further members that aren't given here. A pair of members is compared in the methods that have both. The methods disagree on it if two put it in opposite orders, each by more than any stated margin, and it's otherwise too close to tell if one is within that margin. Signs are counted likewise. A percentage is null where the mean size is within the margin. Agreement between methods doesn't show that they're right.", "quantities": [{"quantity": "the formation energy at charge −1, in eV", "methods_and_checks": ["Plane-wave PAW DFT in our DFT code, in periodic amorphous cells of about 72 metal atoms that a learned potential quenched and r²SCAN relaxed. r²SCAN found the structures, and the hybrids are single points there. DD-PBE0 has 1/ε∞ of exact exchange, and HISS is a double range-separated hybrid. Each site is an O that was chosen at random, apart from its cell's others. \"HSE06, relaxed\" is no single point, but has each structure converged again in HSE06. At each charge DFT relaxed starting structures about the site. Where a first round of those gave a form of the wanted sort, with an even number of electrons, a learned potential proposed more. The lowest form of that sort was taken, which needn't be the lowest in the cell. Where hops were searched, it then settled, step by step, into any lower minimum that it reaches with its charge kept, either over less than 0.2 eV or, if that minimum is no hop away, by a way no higher than its lowest hop. The film wasn't annealed about it. Only the ion F⁻ was searched, between the film's atoms or in the place of an O that it pushes out. The first starts lay within about 3.5 Å of the chosen O, and were followed wherever they relaxed to. A formation energy has the Fermi level at the same method's conduction edge, counts F from ½F₂ at rest, and has Kumagai and Oba's correction for a charge's images. A site that has no such form, as one that traps nothing, has no value. At 30 sites of ten such defects in three compositions, r²SCAN's search was repeated with up to twice the starts and other random shakes. Of their 55 forms, 51 kept their energy within 0.05 eV. The other four differed by 0.3 to 0.5 eV (20 to 35% of r²SCAN's mean gap), two each way, so a search can miss a lower form. In cells four times as large, relaxed again in r²SCAN at the lower cutoff and with no new search, 55 formation energies moved by 0.13 eV, and 39 levels by 0.12 (root mean squares; both about 9% of that gap). Those of charged added O, of two holes and of two trapped electrons moved by up to 0.5. At the same structures, 16 r²SCAN levels differed in VASP by 0.04 eV, and 47 formation energies by 0.08 (root mean squares; 3 and 6% of that gap). No energy or level of this defect in an amorphous film was compared with a measurement, so those and their trends with composition are unchecked. In crystals, the enthalpies of making ZnF₂ and GaF₃ from their metals' oxides and F₂, with O₂ given off, were compared with measured ones, at 298 K and with r²SCAN's harmonic modes. HSE06's were 2.5% off (0.05 eV for each F; a root mean square), within our bar of 0.2 eV, r²SCAN's and DD-PBE0's 3%, and HISS's 6%. HSE06's gap of amorphous InGaZnO₄ is 21% under measured ones, and DD-PBE0's and HISS's are 8 to 9% over."], "members": [{"member": "cell 1, site 124", "note": "Its own metals are In3.", "r²SCAN": -2.96, "HSE06": -2.89, "DD-PBE0": -3.26, "HISS": -3.53, "HSE06, relaxed": -2.91}, {"member": "cell 1, site 95", "note": "Its own metals are In3. A form of it settled lower while its hops were searched.", "r²SCAN": -3.09, "HSE06": -3.11, "DD-PBE0": -3.49, "HISS": -3.92, "HSE06, relaxed": -3.13}, {"member": "cell 2, site 106", "note": "Its own metals are In2.", "r²SCAN": -3.19, "HSE06": -3.13, "DD-PBE0": -3.49, "HISS": -3.78, "HSE06, relaxed": -3.17}, {"member": "cell 2, site 159", "note": "Its own metals are In3.", "r²SCAN": -2.64, "HSE06": -2.62, "DD-PBE0": -2.99, "HISS": -3.42, "HSE06, relaxed": -2.64}, {"member": "cell 3, site 118", "note": "Its own metals are InGa.", "r²SCAN": -2.46, "HSE06": -2.41, "DD-PBE0": -2.78, "HISS": -3.07, "HSE06, relaxed": -2.45}, {"member": "cell 3, site 136", "note": "Its own metals are InGaZn.", "r²SCAN": -2.98, "HSE06": -2.9, "DD-PBE0": -3.26, "HISS": -3.53, "HSE06, relaxed": -2.93}, {"member": "cell 4, site 144", "note": "Its own metals are In2.", "r²SCAN": -2.72, "HSE06": -2.61, "DD-PBE0": -2.98, "HISS": -3.21, "HSE06, relaxed": -2.67}, {"member": "cell 4, site 160", "note": "Its own metals are In2Zn. A form of it settled lower while its hops were searched.", "r²SCAN": -2.74, "HSE06": -2.62, "DD-PBE0": -2.98, "HISS": -3.19, "HSE06, relaxed": -2.66}, {"member": "cell 5, site 107", "note": "Its own metals are In2.", "r²SCAN": -3.48, "HSE06": -3.38, "DD-PBE0": -3.74, "HISS": -4.0, "HSE06, relaxed": -3.4}, {"member": "cell 5, site 126", "note": "Its own metals are In2Ga.", "r²SCAN": -2.85, "HSE06": -2.74, "DD-PBE0": -3.1, "HISS": -3.33, "HSE06, relaxed": -2.77}, {"member": "cell 6, site 71", "note": "Its own metals are In3.", "r²SCAN": -2.94, "HSE06": -2.91, "DD-PBE0": -3.28, "HISS": -3.58, "HSE06, relaxed": -2.97}, {"member": "cell 6, site 84", "note": "Its own metals are In2.", "r²SCAN": -2.55, "HSE06": -2.61, "DD-PBE0": -2.99, "HISS": -3.48, "HSE06, relaxed": -2.63}, {"member": "cell 7, site 113", "note": "Its own metals are In2. A form of it settled lower while its hops were searched.", "r²SCAN": -2.91, "HSE06": -2.92, "DD-PBE0": -3.29, "HISS": -3.66, "HSE06, relaxed": -2.93}, {"member": "cell 7, site 151", "note": "Its own metals are InGaZn.", "r²SCAN": -2.91, "HSE06": -2.87, "DD-PBE0": -3.24, "HISS": -3.57, "HSE06, relaxed": -2.89}, {"member": "cell 8, site 108", "note": "Its own metals are In3. A form of it settled lower while its hops were searched.", "r²SCAN": -3.1, "HSE06": -3.02, "DD-PBE0": -3.39, "HISS": -3.71, "HSE06, relaxed": -3.05}, {"member": "cell 8, site 148", "note": "Its own metals are In3. A form of it settled lower while its hops were searched.", "r²SCAN": -3.1, "HSE06": -3.02, "DD-PBE0": -3.39, "HISS": -3.71, "HSE06, relaxed": -3.05}], "agreement": {"margin": 0.05, "all methods": {"on_each_member's_sign": {"agree": 16, "disagree": 0}, "on_each_pair's_order": {"agree": 94, "disagree": 9, "too_close_to_tell": 17}}, "HSE06 against r²SCAN": {"on_each_member's_sign": {"agree": 16, "disagree": 0}, "on_each_pair's_order": {"agree": 100, "disagree": 0, "too_close_to_tell": 20}, "mean_difference": 0.0538, "mean_absolute_difference_as_percent_of_the_mean_size": 2.2, "mean_absolute_difference_in_changes_between_members_as_percent_of_their_mean_size": 20.0}, "DD-PBE0 against r²SCAN": {"on_each_member's_sign": {"agree": 16, "disagree": 0}, "on_each_pair's_order": {"agree": 100, "disagree": 0, "too_close_to_tell": 20}, "mean_difference": -0.314, "mean_absolute_difference_as_percent_of_the_mean_size": 10.8, "mean_absolute_difference_in_changes_between_members_as_percent_of_their_mean_size": 22.0}, "HISS against r²SCAN": {"on_each_member's_sign": {"agree": 16, "disagree": 0}, "on_each_pair's_order": {"agree": 94, "disagree": 9, "too_close_to_tell": 17}, "mean_difference": -0.629, "mean_absolute_difference_as_percent_of_the_mean_size": 21.6, "mean_absolute_difference_in_changes_between_members_as_percent_of_their_mean_size": 51.4}, "HSE06, relaxed against r²SCAN": {"on_each_member's_sign": {"agree": 16, "disagree": 0}, "on_each_pair's_order": {"agree": 100, "disagree": 0, "too_close_to_tell": 20}, "mean_difference": 0.0231, "mean_absolute_difference_as_percent_of_the_mean_size": 1.5, "mean_absolute_difference_in_changes_between_members_as_percent_of_their_mean_size": 18.3}}}, {"quantity": "the barrier of the lowest hop found at charge −1 (F moves to another place), in eV", "methods_and_checks": ["Plane-wave PAW DFT in our DFT code, in periodic amorphous cells of about 72 metal atoms that a learned potential quenched and r²SCAN relaxed. r²SCAN found the structures, and the hybrids are single points there. DD-PBE0 has 1/ε∞ of exact exchange, and HISS is a double range-separated hybrid. Each site is an O that was chosen at random, apart from its cell's others. \"HSE06, relaxed\" is no single point, but has each structure converged again in HSE06. At each charge DFT relaxed starting structures about the site. Where a first round of those gave a form of the wanted sort, with an even number of electrons, a learned potential proposed more. The lowest form of that sort was taken, which needn't be the lowest in the cell. Where hops were searched, it then settled, step by step, into any lower minimum that it reaches with its charge kept, either over less than 0.2 eV or, if that minimum is no hop away, by a way no higher than its lowest hop. The film wasn't annealed about it. Only the ion F⁻ was searched, between the film's atoms or in the place of an O that it pushes out. The first starts lay within about 3.5 Å of the chosen O, and were followed wherever they relaxed to. A hop moves the defect by over 1.5 Å, or changes which anions are bonded to each other. It keeps its charge all the way, and in r²SCAN has a barrier back of at least 0.15 eV. Ways on which the charge leaves for a band weren't aimed at, and don't count. A move of under 2.5 Å counts only if the ion both loses a metal and gains one. Changing places with an O was hardly searched. A hop may only cross the void that it's in, and leaving that can take several times as much, so the lowest doesn't show how mobile it is. A hop's barrier is r²SCAN's highest saddle over the start, with no zero-point energy or correction for images. Where it has several, those within 0.1 eV of that one were tested too, and some lower ones, as where its prefactor is large. Its rate adds the waiting time over any of them that lengthens the wait by a quarter or more in some method. An untested one may still be the slowest. A rate is along that one way, and counts no time in any minimum but the start. A hop's end may fall further. A single hop may be undone, so these aren't the activation energies of diffusion. A hop is a site's lowest of its sort in r²SCAN, even where the defect would sooner ionise. A site has no value where none of that sort was converged, and may have none where its search suggests a lower one, so those that have one needn't be typical. Nor has it one in a method in which the hop is shallow, with a filled level at its start or a counted saddle over the conduction edge or within 0.3 eV of it. Of a site's hops that end with the same sort of bonds among anions, only the lowest counts, and none does where a lower way was left unjoined. At 14 sites of seven such defects in two compositions, r²SCAN's search was repeated with about twice the starts and paths. Two, of F and Cl in an O's place, found lower starts and hadn't ended. Of the others' 14 lowest barriers, eight stayed within 0.05 eV, and six fell, by 3 to 23%, so a lower hop is often missed. Converged again in cells four times as large, in r²SCAN at the lower cutoff, 13 barriers moved by 0.06 eV (root mean square; 4% of their mean), and one of them by about 20%. Another, which moves 26 atoms, didn't converge there. At the same structures, 94 r²SCAN barriers, none of them O₂'s, differed in VASP by 0.05 eV (root mean square; 4% of their mean), and the oxide ion's by 9%. Against the RPA at the same structures, 131 barriers of F, Cl, N₂ and the oxide ion differed by 8% in r²SCAN, 4% in HSE06, 5% in DD-PBE0 and 14% in HISS (root mean squares, over their mean of 1.3 eV). These defects' prefactors weren't tested, and nor was the harmonic approximation. We know of no measured barrier or rate that is surely this defect's, so these values are unchecked."], "members": [{"member": "cell 1, site 124", "note": "Its own metals are In3.", "r²SCAN": 0.56, "HSE06": 0.56, "DD-PBE0": 0.57, "HISS": 0.59, "HSE06, relaxed": 0.56}, {"member": "cell 1, site 95", "note": "Its own metals are In3. It starts from a lower form than the first search's, into which it settled.", "r²SCAN": 0.95, "HSE06": 0.94, "DD-PBE0": 0.95, "HISS": 0.98, "HSE06, relaxed": 0.94}, {"member": "cell 2, site 106", "note": "Its own metals are In2.", "r²SCAN": 0.51, "HSE06": 0.5, "DD-PBE0": 0.51, "HISS": 0.55, "HSE06, relaxed": 0.49}, {"member": "cell 2, site 159", "note": "Its own metals are In3.", "r²SCAN": 0.97, "HSE06": 1.06, "DD-PBE0": 1.07, "HISS": 1.24, "HSE06, relaxed": 1.05}, {"member": "cell 3, site 118", "note": "Its own metals are In2Ga.", "r²SCAN": 0.3, "HSE06": 0.31, "DD-PBE0": 0.31, "HISS": 0.34}, {"member": "cell 3, site 136", "note": "Its own metals are InGaZn.", "r²SCAN": 1.11, "HSE06": 1.01, "DD-PBE0": 1.01, "HISS": 0.93, "HSE06, relaxed": 1.01}, {"member": "cell 4, site 144", "note": "Its own metals are In2.", "r²SCAN": 0.85, "HSE06": 0.74, "DD-PBE0": 0.74, "HISS": 0.71, "HSE06, relaxed": 0.75}, {"member": "cell 4, site 160", "note": "Its own metals are In2Zn.", "r²SCAN": 0.83, "HSE06": 0.85, "DD-PBE0": 0.85, "HISS": 0.84, "HSE06, relaxed": 0.85}, {"member": "cell 5, site 107", "note": "Its own metals are In2.", "r²SCAN": 1.3, "HSE06": 1.27, "DD-PBE0": 1.28, "HISS": 1.27, "HSE06, relaxed": 1.25}, {"member": "cell 5, site 126", "note": "Its own metals are In2Ga.", "r²SCAN": 0.85, "HSE06": 0.84, "DD-PBE0": 0.84, "HISS": 0.88, "HSE06, relaxed": 0.84}, {"member": "cell 6, site 71", "note": "Its own metals are In3.", "r²SCAN": 0.76, "HSE06": 0.9, "DD-PBE0": 0.91, "HISS": 1.09, "HSE06, relaxed": 0.92}, {"member": "cell 6, site 84", "note": "Its own metals are In2.", "r²SCAN": 1.1, "HSE06": 1.29, "DD-PBE0": 1.31, "HISS": 1.62, "HSE06, relaxed": 1.27}, {"member": "cell 7, site 113", "note": "Its own metals are In2. It starts from a lower form than the first search's, into which it settled.", "r²SCAN": 0.37, "HSE06": 0.4, "DD-PBE0": 0.41, "HISS": 0.48, "HSE06, relaxed": 0.37}, {"member": "cell 7, site 151", "note": "Its own metals are InGaZn.", "r²SCAN": 1.34, "HSE06": 1.34, "DD-PBE0": 1.34, "HISS": 1.32, "HSE06, relaxed": 1.35}, {"member": "cell 8, site 108", "note": "Its own metals are In3. It starts from a lower form than the first search's, into which it settled.", "r²SCAN": 0.71, "HSE06": 0.75, "DD-PBE0": 0.77, "HISS": 0.89, "HSE06, relaxed": 0.75}, {"member": "cell 8, site 148", "note": "Its own metals are In3. It starts from a lower form than the first search's, into which it settled.", "r²SCAN": 0.71, "HSE06": 0.74, "DD-PBE0": 0.76, "HISS": 0.88, "HSE06, relaxed": 0.74}], "agreement": {"margin": 0.05, "all methods": {"on_each_member's_sign": {"agree": 16, "disagree": 0}, "on_each_pair's_order": {"agree": 91, "disagree": 10, "too_close_to_tell": 19}}, "HSE06 against r²SCAN": {"on_each_member's_sign": {"agree": 16, "disagree": 0}, "on_each_pair's_order": {"agree": 101, "disagree": 2, "too_close_to_tell": 17}, "mean_difference": 0.0175, "mean_absolute_difference_as_percent_of_the_mean_size": 6.2, "mean_absolute_difference_in_changes_between_members_as_percent_of_their_mean_size": 23.4}, "DD-PBE0 against r²SCAN": {"on_each_member's_sign": {"agree": 16, "disagree": 0}, "on_each_pair's_order": {"agree": 101, "disagree": 4, "too_close_to_tell": 15}, "mean_difference": 0.0256, "mean_absolute_difference_as_percent_of_the_mean_size": 6.7, "mean_absolute_difference_in_changes_between_members_as_percent_of_their_mean_size": 25.0}, "HISS against r²SCAN": {"on_each_member's_sign": {"agree": 16, "disagree": 0}, "on_each_pair's_order": {"agree": 91, "disagree": 10, "too_close_to_tell": 19}, "mean_difference": 0.0869, "mean_absolute_difference_as_percent_of_the_mean_size": 16.1, "mean_absolute_difference_in_changes_between_members_as_percent_of_their_mean_size": 54.8}, "HSE06, relaxed against r²SCAN": {"on_each_member's_sign": {"agree": 15, "disagree": 0}, "on_each_pair's_order": {"agree": 87, "disagree": 3, "too_close_to_tell": 15}, "mean_difference": 0.0147, "mean_absolute_difference_as_percent_of_the_mean_size": 6.2, "mean_absolute_difference_in_changes_between_members_as_percent_of_their_mean_size": 26.6}}}]}